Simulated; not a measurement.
{"reaction": "Nb(SiMe3)Cl4 → NbCl4 + SiMe3", "what": "Loss of SiMe3 from tetrachloro(trimethylsilyl)niobium as a radical, in the gas", "ligands": {"SiMe3": "trimethylsilyl"}, "about": "Each species is calculated as one uncharged molecule in vacuum, in its lowest form found, whatever its form in a real solid, liquid or vapour. Molecules are chosen to fill series, and some have never been made.", "series": ["Loss of X from NbCl4X as a radical, in the gas"], "method": {"program": "The DFT code, in Gaussian basis sets, with all electrons and scalar relativity (X2C).", "structures": "Shapes, conformers and spins were searched with the learned potential OrbMol-v2. The lowest few of each spin were then relaxed in PBE0-D3(BJ), which also gave the harmonic vibrations. That used x2c-TZVPPall on C and H, and the energies' basis on other atoms.", "energies": "Single points on those structures, each with a search for lower electronic states, in x2c-TZVPPall (quadruple zeta from K on) with added diffuse functions, and with no counterpoise correction. Open shells are unrestricted, and so is a singlet where that lowers it. Each species has the spin that is lowest in ωB97M-V, which is the main method. ωB97M(2) is a double hybrid. Its second-order term can fail badly for a partly filled d shell, above all in the first row.", "CCSD(T)": "On restricted Hartree–Fock orbitals, in x2c-TZVPPall, plus MP2's change on going to x2c-QZVPPall with added diffuse functions. Hf to Hg instead have cc-pwCVTZ-PP and cc-pwCVQZ-PP, with core potentials. The valence is correlated, with any shells just under it, and the rest is frozen. It isn't extrapolated to a complete basis.", "thermal_terms": "An ideal gas at 1 bar, of rigid rotors with PBE0-D3(BJ)'s unscaled harmonic vibrations. The entropy of modes under about 100 cm⁻¹ is damped by Grimme's formula. Only one conformer counts, so entropies and free energies of floppy molecules are rough. All the methods share these terms, and the spin–orbit shift.", "charges_and_bond_orders": "Intrinsic charges and spin populations come from the DFT code's own form of intrinsic atomic orbitals, and bond orders are Wiberg–Mayer indices in similar orbitals.", "spin_orbit_coupling": "Its shift is that of self-consistent two-component PBE0, in a triple-zeta basis with spin–orbit core potentials on heavy atoms. A light degenerate radical has its first-order lowering instead, and a free F, Cl or Br atom has its hydride's shift plus that lowering (an atom's from the DFT code's built-in PBE atom)."}, "check_against_measurements": "This reaction counts as unchecked, as the check had too few cases like it. On 30 measured transition metals' bond enthalpies (nearly all to F, Cl or methyl, and none of them to Zr or Hf), ωB97M-V is off by a mean of 18 kJ/mol (4.8%), and passes the marks that were set beforehand.", "check_of_the_search": "Of 139 random reactions that were searched again, with 2.5 times the effort and other random starts, 0 of 263 species and 2 of 32 saddles came out over 4 kJ/mol lower. The largest fall in a barrier was 41 kJ/mol (13%). The reaction enthalpies moved by a mean of 0.1 kJ/mol (0.04%). That leaves out 1 whose repeat hadn't ended.", "products_less_reactants": {"enthalpy_at_298_K_kJ_per_mol": {"ωB97M-V": 155.6, "PBE0-D3(BJ)": 150.5, "r²SCAN-D4": 148.7, "ωB97M(2)": 165.0, "CCSD(T)": 165.7}, "agreement": "The 5 values agree on its sign. They span 17 kJ/mol, or 11% of ωB97M-V's.", "its_parts_kJ_per_mol": {"ωB97M-V electronic energy": 162.7, "spin–orbit shift": -0.1, "PBE0-D3(BJ) zero-point energy": -7.0, "heating to 298 K": -0.1}, "PBE0-D3(BJ)_entropy_at_298_K_J_per_mol_K": 177, "ωB97M-V_Gibbs_energy_at_1_bar_kJ_per_mol": {"298 K": 103, "500 K": 66, "700 K": 31}, "D3(BJ)_dispersion's_part_of_PBE0's_value_kJ_per_mol": 26.1}, "the_broken_bond_in_PBE0-D3(BJ)": {"ligand": "SiMe3", "distances_Å": {"Nb–Si": 2.685}, "bond_order": 0.78, "relaxed_force_constant_N_per_m": 111, "ligand's_intrinsic_charge_e": 0.08, "ligand's_Bader_charge_e": 0.19, "electronic_energy_to_part_the_unrelaxed_fragments_kJ_per_mol": 214, "their_relaxation_afterwards_kJ_per_mol": {"the rest": -55, "the ligand": -2}}, "ceilings_on_the_rate": {"method": "A rough ceiling, as no path was searched: the equilibrium constant, times the rate at which the two products would rejoin if every collision of hard spheres 5 Å across did so, and at most kT/h. A barrier to rejoining, a change of spin or the need to line up makes the real rate lower, perhaps by powers of ten. It's the forward rate alone, in the high-pressure limit, so a small molecule at a reactor's pressure can be far slower, and a surface far faster. The rates aren't checked against measurements, and an error of 10 kJ/mol changes one 8-fold at 300 °C. The methods share their entropies, whose error can be tenfold too, and isn't in the spread.", "200 °C": {"log10_of_the_rate_per_s": {"ωB97M-V": 1.9, "PBE0-D3(BJ)": 2.4, "r²SCAN-D4": 2.6, "ωB97M(2)": 0.8, "CCSD(T)": 0.7}, "spread_across_methods_in_powers_of_ten": 1.9, "in_ωB97M-V": {"set_by": "the products' parting", "ΔH_kJ_per_mol": 153, "log10_of_the_prefactor_of_exp(−ΔH/RT)_per_s": 18.8}}, "300 °C": {"log10_of_the_rate_per_s": {"ωB97M-V": 4.8, "PBE0-D3(BJ)": 5.3, "r²SCAN-D4": 5.4, "ωB97M(2)": 4.0, "CCSD(T)": 3.9}, "spread_across_methods_in_powers_of_ten": 1.5, "in_ωB97M-V": {"set_by": "the products' parting", "ΔH_kJ_per_mol": 152, "log10_of_the_prefactor_of_exp(−ΔH/RT)_per_s": 18.6}}, "400 °C": {"log10_of_the_rate_per_s": {"ωB97M-V": 6.9, "PBE0-D3(BJ)": 7.3, "r²SCAN-D4": 7.4, "ωB97M(2)": 6.1, "CCSD(T)": 6.1}, "spread_across_methods_in_powers_of_ten": 1.3, "in_ωB97M-V": {"set_by": "the products' parting", "ΔH_kJ_per_mol": 150, "log10_of_the_prefactor_of_exp(−ΔH/RT)_per_s": 18.5}}}, "species": [{"species": "Nb(SiMe3)Cl4", "name": "tetrachloro(trimethylsilyl)niobium", "formula": "C3H9Cl4NbSi", "spin": "singlet", "starts_relaxed": {"by the learned potential": 24, "by DFT, until clearly higher": 2}, "in_PBE0-D3(BJ)": {"bonds_to_the_centre": [{"ligand": "SiMe3", "count": 1, "distances_Å": {"Nb–Si": 2.685}, "bond_order": 0.78, "relaxed_force_constant_N_per_m": 111, "ligand's_intrinsic_charge_e": 0.08}, {"ligand": "Cl", "count": 2, "distances_Å": {"Nb–Cl": 2.266}, "bond_order": 1.03, "relaxed_force_constant_N_per_m": 242, "ligand's_intrinsic_charge_e": -0.27}, {"ligand": "Cl", "count": 2, "distances_Å": {"Nb–Cl": 2.308}, "bond_order": 0.93, "relaxed_force_constant_N_per_m": 215, "ligand's_intrinsic_charge_e": -0.31}], "angles_degrees": {"Cl–Nb–Cl": [94, 95, 128, 159], "Cl–Nb–Si": [78, 81, 116]}, "centre's_charge_e": {"intrinsic": 1.08, "Bader": 1.93}, "dipole_moment_D": 2.14, "highest_filled_level_eV": -7.14, "orbital_gap_eV": 3.73, "zero_point_energy_kJ_per_mol": 307.4, "entropy_at_298_K_J_per_mol_K": 538, "strongest_harmonic_infrared_bands_[cm⁻¹,km/mol]": [[402, 197], [439, 117], [853, 318], [864, 48], [1266, 64]], "atoms_Å": "Nb 0.000 0.000 0.000; C -2.765 -2.329 0.252; Si -2.507 -0.705 -0.654; C -2.814 -0.980 -2.480; C -3.688 0.634 -0.080; H -2.034 -3.078 -0.058; H -3.759 -2.712 0.004; H -2.699 -2.210 1.333; H -2.210 -1.794 -2.881; H -2.611 -0.084 -3.068; H -3.870 -1.240 -2.611; H -3.703 0.738 1.003; H -3.431 1.602 -0.514; H -4.695 0.376 -0.422; Cl 0.485 2.207 -0.177; Cl -1.101 0.197 2.018; Cl 1.347 -1.682 0.722; Cl 0.337 -0.463 -2.226"}}, {"species": "NbCl4", "name": "niobium tetrachloride", "formula": "Cl4Nb", "spin": "doublet", "⟨S²⟩_in_ωB97M-V": 0.753, "starts_relaxed": {"by the learned potential": 16, "by DFT, until clearly higher": 5}, "in_PBE0-D3(BJ)": {"bonds_to_the_centre": [{"ligand": "Cl", "count": 4, "distances_Å": {"Nb–Cl": 2.266}, "bond_order": 1.05, "relaxed_force_constant_N_per_m": 267, "ligand's_intrinsic_charge_e": -0.29}], "angles_degrees": {"Cl–Nb–Cl": [106, 118]}, "centre's_charge_e": {"intrinsic": 1.18, "Bader": 2.12}, "centre's_intrinsic_spin_population": 0.91, "dipole_moment_D": 0.0, "highest_filled_level_eV": -6.36, "orbital_gap_eV": 2.58, "zero_point_energy_kJ_per_mol": 13.0, "entropy_at_298_K_J_per_mol_K": 378, "strongest_harmonic_infrared_bands_[cm⁻¹,km/mol]": [[109, 4], [415, 103], [442, 233]], "atoms_Å": "Nb 0.000 0.000 0.000; Cl 0.593 -2.025 -0.827; Cl -2.192 0.345 0.462; Cl 0.523 1.496 -1.620; Cl 1.076 0.185 1.986"}}, {"species": "SiMe3", "name": "trimethylsilyl radical", "formula": "C3H9Si", "smiles": "C[Si](C)C", "spin": "doublet", "⟨S²⟩_in_ωB97M-V": 0.751}], "run_times": ["search over shapes, conformers and spins, with the learned potential OrbMol-v2, 3 runs (5 to 18 atoms): 19 to 129 s each on 4 vCPUs (AMD EPYC).", "PBE0-D3(BJ) relaxations and vibrations, in the DFT code (18 atoms): 535 s on 8 vCPUs (AMD EPYC).", "single points in four functionals, with PBE0's charges and bond orders, in the DFT code (18 atoms): 607 s on 8 vCPUs (AMD EPYC).", "PBE0-D3(BJ) relaxations and vibrations, in the DFT code, 2 runs (5 to 13 atoms): 36 to 1,064 s each on 4 vCPUs (AMD EPYC).", "single points in four functionals, with PBE0's charges and bond orders, in the DFT code, 2 runs (5 to 13 atoms): 38 to 100 s each on 4 vCPUs (AMD EPYC).", "PBE0 single points without and with spin–orbit coupling, in the DFT code (18 atoms): 67 s on 8 vCPUs (AMD EPYC).", "CCSD(T) in a triple-zeta basis, and MP2 in a quadruple-zeta one, in the DFT code (18 atoms): 899 s on 32 vCPUs (AMD EPYC).", "PBE0 single points without and with spin–orbit coupling, in the DFT code, 2 runs (5 to 13 atoms): 22 to 57 s each on 4 vCPUs (AMD EPYC).", "CCSD(T) in a triple-zeta basis, and MP2 in a quadruple-zeta one, in the DFT code (5 atoms): 465 s on 8 vCPUs (AMD EPYC).", "CCSD(T) in a triple-zeta basis, and MP2 in a quadruple-zeta one, in the DFT code (13 atoms): 49 s on 16 vCPUs (AMD EPYC).", "PBE0-D3(BJ) single points of the two unrelaxed fragments, in the DFT code (5 atoms): 15 s on 8 vCPUs (Intel Xeon)."]}